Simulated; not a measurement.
{"formula": "C8H6N2O4", "space_group": "C222_1", "property": "electric field gradients and quadrupole couplings", "method": {"name": "r²SCAN+rVV10", "program": "dft", "known_error": "In our tests on 74 crystals, 83 quadrupole couplings of various elements lay typically 10% from the measured ones, and within 25% four times in five, though small ones can be far off."}, "notes": ["The gradients are for atoms at rest. Vzz is the tensor's principal value of largest size. A coupling is the size of eQVzz/h, for the isotope's tabulated quadrupole moment Q (Stone, IAEA, INDC(NDS)-0833, 2021). A site's number counts its element's sites in the structure's order.", "Our tests had no ²H, and no ¹⁴N in a molecule. Where water or a CH₃, NH₃ or NH₄ group turns, a measured coupling is an average, and can be far smaller.", "The remaining notes are on the crystal's structure and ground state.", "In a crystal of molecules, the gap in r²SCAN+rVV10 was typically 35 to 45% narrower than by G₀W₀ in our tests."], "caution": "Some of these results are doubtful; see the notes after them.", "values": {"sites": {"C1": {"Vzz_1e21_V_per_m2": 3.15, "asymmetry": 0.08}, "C2": {"Vzz_1e21_V_per_m2": -2.52, "asymmetry": 0.6}, "C3": {"Vzz_1e21_V_per_m2": 2.07, "asymmetry": 0.9}, "C4": {"Vzz_1e21_V_per_m2": 2.39, "asymmetry": 0.56}, "H1": {"Vzz_1e21_V_per_m2": 2.13, "asymmetry": 0.3, "isotope": "2H", "quadrupole_coupling_size_MHz": 0.147, "highest_NQR_line_MHz": 0.121}, "H2": {"Vzz_1e21_V_per_m2": 2.88, "asymmetry": 0.06, "isotope": "2H", "quadrupole_coupling_size_MHz": 0.199, "highest_NQR_line_MHz": 0.152}, "H3": {"Vzz_1e21_V_per_m2": 2.87, "asymmetry": 0.06, "isotope": "2H", "quadrupole_coupling_size_MHz": 0.199, "highest_NQR_line_MHz": 0.152}, "O1": {"Vzz_1e21_V_per_m2": 25.6, "asymmetry": 0.7, "isotope": "17O", "quadrupole_coupling_size_MHz": 15.9, "highest_NQR_line_MHz": 4.4}, "O2": {"Vzz_1e21_V_per_m2": -13.2, "asymmetry": 0.63, "isotope": "17O", "quadrupole_coupling_size_MHz": 8.16, "highest_NQR_line_MHz": 2.3}, "N": {"Vzz_1e21_V_per_m2": -9.45, "asymmetry": 0.85, "Vzz_axis": "at 89° to its shortest bond (to C)", "isotope": "14N", "quadrupole_coupling_size_MHz": 4.67, "highest_NQR_line_MHz": 4.5}}}, "structure": {"cell": {"a": 4.147, "b": 17.345, "c": 10.355}, "sites": [["C", "8c", 0.1086, 0.2108, 0.1986], ["C", "8c", 0.1115, 0.349, 0.199], ["C", "8c", 0.1161, 0.4891, 0.195], ["C", "8c", 0.2192, 0.2796, 0.1472], ["H", "8c", 0.1273, 0.0654, 0.4798], ["H", "8c", 0.1065, 0.2192, 0.5695], ["H", "8c", 0.1981, 0.1567, 0.1609], ["O", "8c", 0.0305, 0.0811, 0.5663], ["O", "8c", 0.2043, 0.4488, 0.8516], ["N", "8c", 0.2213, 0.4196, 0.1535]], "relaxed_in": "r²SCAN+rVV10", "starting_structure": "a measured one from the Crystallography Open Database"}, "ground_state": {"method": "r²SCAN+rVV10", "program": "dft", "energy_above_hull_meV_per_atom": 365, "magnetic_order": "none"}, "notes_on_the_results": {"notes": ["By Löwdin's projections, N's p orbital along the axis of Vzz holds 1.50 electrons, and the two across it 1.09 each on average. These counts move charge from anions to cations, so they compare only between sites with like neighbours, and to about 0.03 electron. In our tests such counts followed large changes of a gradient, but not always those of about 10%.", "Where the asymmetry is near 1, Vzz's sign and axis say little.", "The remaining notes are on the crystal's structure and ground state.", "Its volume ends 5% smaller than in the measured structure from which it began. The calculation leaves out thermal and zero-point expansion.", "Another structure of this formula, a measured one (COD 2005476) in space group P-1, made of separate C₄H₃O₂N molecules, lies 113 meV per atom below the crystal."]}, "run_times": {"this_property": ["r²SCAN+rVV10 single point with electric field gradients (40 atoms, 120 k-points): 17 s on 16 vCPUs (AMD EPYC).", "r²SCAN+rVV10 single point (40 atoms, 120 k-points): 23 s on 16 vCPUs (AMD EPYC).", "Together these used 11 vCPU-minutes."]}}